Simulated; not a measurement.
{"formula": "Cd3Ga2Cl8", "space_group": "C2/m", "property": "band gap", "method": {"name": "HSE06, without phonons or spin–orbit coupling, but for the values that name the coupling", "program": "dft", "known_error": "In our tests on 31 oxides and halides of Zn, Cd, Ga, In, Ge, Sn or Sb, HSE06's gap was nearly always narrower than the measured one, by 0.55 eV on average."}, "notes": ["HSE06's band edges were sought on its k-mesh, at points where the ground state's bands lie at or near their edges, and where its own levels pointed to a narrower gap. So a place that symmetry doesn't fix is usually taken from those bands, and is only rough.", "Coordinates of k are in the reciprocal axes of the conventional cell."], "structure": {"cell": {"a": 13.896, "b": 7.727, "c": 6.608, "beta": 90.26}, "sites": [["Cd", "2a", 0, 0, 0], ["Cd", "4h", 0, 0.2555, 0.5], ["Ga", "4i", 0.2863, 0, 0.9911], ["Cl", "4i", 0.1044, 0, 0.3367], ["Cl", "4i", 0.3885, 0, 0.641], ["Cl", "8j", 0.1048, 0.24, 0.8289]], "relaxed_in": "r²SCAN+rVV10", "starting_structure": "a calculated one from the Alexandria database"}, "values": {"band_gap_eV": 3.57, "gap_type": "indirect", "valence_top_at": "near k = (0.76, 0.32, −0.36)", "conduction_bottom_at": "zone-boundary point k = (0, 0, 0.5)", "least_direct_gap_eV": 3.85, "least_direct_gap_at": "zone-boundary point k = (0, 0, 0.5)", "band_gap_with_spin_orbit_eV": 3.57}, "ground_state": {"method": "r²SCAN+rVV10", "program": "dft", "energy_above_hull_meV_per_atom": 86, "band_gap_eV": 2.96, "magnetic_order": "none"}, "notes_on_the_results": {"notes": ["Spin–orbit coupling doesn't change the gap in r²SCAN on this structure, and so is taken not to change HSE06's."]}, "run_times": {"this_property": ["HSE06 single point with band energies (13 atoms, 30 k-points, bands at 6 k-points): 26 s on 16 vCPUs (Intel Xeon).", "r²SCAN single point, 2 runs (13 atoms): 11 s (30 k-points) and 14 s (120 k-points) on 4 vCPUs.", "r²SCAN single point with band energies, 2 runs (13 atoms, 30 k-points): 8 s (bands at 68 k-points) and 10 s (bands at 54 k-points) on 16 vCPUs (Intel Xeon).", "r²SCAN single point with band energies (13 atoms, 30 k-points, bands at 25 k-points): 10 s on 4 vCPUs (AMD EPYC).", "r²SCAN+SOC single point with band energies (13 atoms, 30 k-points, with a search for the band edges over many further k-points): 24 s on 16 vCPUs (Intel Xeon).", "Together these used 20 vCPU-minutes.", "Of these, the runs added for a study of the band edges with spin–orbit coupling (methods run: r²SCAN, r²SCAN+SOC) used 14 vCPU-minutes.", "A calculation may also rest on runs that weren't added for it."]}}